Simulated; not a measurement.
{"formula": "CdTe", "space_group": "P6_422", "property": "Bader charges", "method": {"name": "r²SCAN+rVV10, with Bader's analysis of the density", "program": "our DFT code", "known_error": "In our tests on over 100 crystals, our DFT code's and VASP's mean charges of an element differed by 0.01 e in the median, and by about 0.3 e at most, in perchlorates, where our DFT code's match a calculation with all the electrons."}, "notes": ["A Bader charge is not an oxidation state: in a salt it's usually smaller, and in an alloy it also counts how the atoms share the space.", "Our own script averages the atoms' charges, and gives any maximum of the density on a bond between two like atoms of a non-metal or metalloid to those atoms.", "The values leave out spin–orbit coupling.", "The remaining notes are on the crystal's structure and ground state.", "A real form can lie above another if it is made at high pressure or temperature. DFT can also misrank two forms, as r²SCAN puts rutile above anatase, and hcp Co above bcc.", "Without spin–orbit coupling, a narrow gap in r²SCAN+rVV10 of a compound of Sb, Te, Hg or Tl can be too wide as well as too narrow."], "structure": {"cell": {"a": 4.526, "c": 10.426}, "sites": [["Cd", "3c", 0.5, 0, 0], ["Te", "3d", 0.5, 0, 0.5]], "relaxed_in": "r²SCAN+rVV10", "starting_structure": "a calculated one from the Materials Project"}, "values": {"mean_charges_e": {"Cd": 0.62, "Te": -0.62}, "mean_basin_volumes_Å3": {"Cd": 22.7, "Te": 38.9}}, "ground_state": {"method": "r²SCAN+rVV10", "program": "our DFT code", "energy_above_hull_meV_per_atom": 72, "magnetic_order": "none"}, "notes_on_the_results": {"notes": ["The remaining notes are on the crystal's structure and ground state.", "The crystal's relaxation began in space group P3_121 with 6 atoms in the primitive cell, and ended within 0.03 Å of the higher symmetry of space group P6_422.", "The crystal lies 72 meV per atom above another structure of this formula, a measured one (COD 9008840) in space group F-43m."]}, "run_times": {"this_property": ["Our DFT code, r²SCAN+rVV10 single point with Bader charges (6 atoms, 243 k-points): 10 s on 4 vCPUs (AMD EPYC)."]}}